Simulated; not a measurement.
{"formula": "Li2Pt2Zn3Al", "space_group": "P-4m2", "property": "Bader charges", "method": {"name": "r²SCAN, with Bader's analysis of the density", "program": "our DFT code", "known_error": "In our tests on over 100 crystals, our DFT code's and VASP's mean charges of an element differed by 0.01 e in the median, and by about 0.3 e at most, in perchlorates, where our DFT code's match a calculation with all the electrons."}, "notes": ["Sites are numbered by element in the order of the structure's list, and are given only where an element's atoms differ by 0.05 e or more.", "A Bader charge is not an oxidation state: in a salt it's usually smaller, and in an alloy it also counts how the atoms share the space.", "Our own script averages the atoms' charges, and gives any maximum of the density on a bond between two like atoms of a non-metal or metalloid to those atoms.", "Electrons between the atoms, as in an electride, count as an atom's unless the density has a maximum there.", "The values leave out spin–orbit coupling."], "structure": {"cell": {"a": 4.26, "c": 6.073}, "sites": [["Li", "2g", 0, 0.5, 0.2393], ["Pt", "2g", 0, 0.5, 0.7413], ["Zn", "1a", 0, 0, 0], ["Zn", "1b", 0.5, 0.5, 0], ["Zn", "1c", 0.5, 0.5, 0.5], ["Al", "1d", 0, 0, 0.5]], "relaxed_in": "r²SCAN", "starting_structure": "a calculated one from the Open Quantum Materials Database"}, "values": {"mean_charges_e": {"Li": 0.85, "Pt": -2.09, "Zn": 0.24, "Al": 1.77}, "charges_of_unlike_sites_e": {"Zn1": 0.19, "Zn2": 0.23, "Zn3": 0.29}, "mean_basin_volumes_Å3": {"Li": 3.2, "Pt": 27.1, "Zn": 13.9, "Al": 7.8}}, "ground_state": {"method": "r²SCAN", "program": "our DFT code", "energy_above_hull_meV_per_atom": 0, "magnetic_order": "none"}, "run_times": {"this_property": ["Our DFT code, r²SCAN single point with Bader charges (8 atoms, 768 k-points): 42 s on 4 vCPUs (Intel Xeon)."]}}